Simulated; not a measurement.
{"formula": "Ba2HfSe2S2", "space_group": "I4/mmm", "property": "point defect", "of": {"defect": "F on S's site"}, "method": {"name": "HSE06 supercell at one k-point, with the atoms held where r²SCAN+rVV10 left them after a search in PBEsol, and corrected for its size", "program": "VASP 6.6.1, with our DFT code for the band gap and the permittivities, and pydefect 0.10.1 for the correction"}, "notes": ["Charges from +1 to −1 were calculated, in a supercell of 56 atoms whose images lie 9.9 Å apart. There, at one mean-value k-point, away from Γ, VASP relaxed eight defect structures with PBEsol, and then, with r²SCAN+rVV10, the best at each charge that the defect held. A relaxation stops, often at its first step in the second functional, once it is predicted to gain under 4 meV more in the first or 8 meV in the second, and that gain is counted. One that runs out of steps may have up to 50 meV left. The size correction (after Kumagai and Oba) uses a static permittivity of 17 to 30 by axis.", "Only the nearest neighbours are listed, so longer bonds may be left out.", "A shallow level's depth isn't the hybrid's own, since the model takes its mass and permittivity from the study in r²SCAN.", "The remaining notes are on the crystal's structure and ground state.", "With spin–orbit coupling a gap in r²SCAN+rVV10 is usually too narrow, so it needn't be nearer the real one than the gap without."], "caution": "The crystal's structure or ground state is in some doubt; see the notes after the results.", "structure": {"cell": {"a": 4.939, "c": 16.352}, "sites": [["Ba", "4e", 0, 0, 0.3611], ["Hf", "2a", 0, 0, 0], ["Se", "4e", 0, 0, 0.1644], ["S", "4c", 0, 0.5, 0]], "relaxed_in": "r²SCAN+rVV10", "starting_structure": "a calculated one from the Alexandria database"}, "values": {"host_band_gap_eV": 1.41, "stable_charges": [1, 0], "transition_levels": [{"charges": "+1/0", "above_valence_band_eV": 1.41, "below_conduction_band_eV": 0.0, "kind": "shallow donor"}]}, "ground_state": {"method": "r²SCAN+rVV10", "program": "our DFT code", "energy_above_hull_meV_per_atom": 0, "magnetic_order": "none"}, "notes_on_the_results": {"notes": ["VASP then ran HSE06 on two of the defect's structures and on the perfect cell, with the atoms held. Those are the states that were stable in r²SCAN or might become so, and the hybrid hasn't tested any other charge. The valence-band top is the perfect cell's highest level, moved by r²SCAN's step from its k-point to the true top, and the gap of 1.4 eV is HSE06's by our DFT code. These values leave out spin–orbit coupling, which narrows the ground state's gap by 0.11 eV.", "As the Fermi level rises through the gap, the defect's charge goes from +1 to 0. (+1/0) is shallow: no deeper state of its electron was found, and a hydrogen-like model with a calculated band mass of 0.28 free-electron masses binds it by under 0.01 eV. No negative state was found to be stable in the gap.", "Counting from the valence-band top, the study from r²SCAN+rVV10's energies, in the same gap, has (+1/0) shallow, under 0.01 eV from the conduction-band bottom by a hydrogen-like model.", "At a charge of +1, it has 1 Hf at 2.03 Å and 4 Ba at 3.43 to 3.50 Å, where S had 2 Hf at 2.47 Å and 4 Ba at 3.36 Å (of which 1 Hf is now 2.88 Å away).", "The remaining notes are on the crystal's structure and ground state.", "At its size, the gap in r²SCAN+rVV10 is typically 20 to 40% too narrow, by our tests, and can be under half the real one."], "on_the_method": {"known_error": "Twenty donors' levels were 0.13 eV from measured ones on average, but the eight deeper than 0.1 eV were 0.3 off and the worst 1.2."}}, "run_times": {"this_property": ["Our DFT code, r²SCAN single point, 2 runs (7 atoms): 9 s (75 k-points) and 11 s (243 k-points) on 4 vCPUs (AMD EPYC).", "Our DFT code, r²SCAN single point with band energies, 2 runs (7 atoms, 147 k-points): 10 s (bands at 7 k-points) and 16 s (bands at 65 k-points) on 4 vCPUs (AMD EPYC).", "Our DFT code, HSE06 single point with band energies (7 atoms, 72 k-points, bands at 1 k-point): 33 s on 16 vCPUs (AMD EPYC).", "Our DFT code, r²SCAN single point with band energies (7 atoms, 147 k-points, bands at 4 k-points): 15 s on 4 vCPUs (Intel Xeon).", "Our DFT code, r²SCAN DFPT Γ-point phonons, permittivity and Born charges with their ground state (7 atoms, 147 k-points, further k-points of its own for the field's response): 24 s on 16 vCPUs (AMD EPYC).", "pydefect, finite-size charge corrections, 10 runs: 2 to 3 s each on 4 vCPUs, summing to 23 s.", "Its runs, timed or not, include those on the perfect crystal, and the semilocal search for the defect's structures."]}}